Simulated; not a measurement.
{"formula": "RhPtAu2Bi6", "space_group": "P2_1/c", "property": "orbital make-up of the electronic states", "method": {"name": "r²SCAN+rVV10, with Löwdin's projections of the states", "program": "our DFT code", "known_error": "In our tests on 61 crystals, our DFT code and VASP agreed within 0.05 eV on a centre and 1 point on a share nine times in ten, but another choice of orbitals often changes a share by 10 to 60% of itself, and typically moves a centre by 0.1 eV, or by 0.3 for an early metal's d and 0.7 for a metal's p."}, "notes": ["Our DFT code projects the states on free atoms' orbitals, made orthogonal by Löwdin's method, and our own script averages over energy, so counts and shares are approximate.", "A shell's centre is the mean energy of the middle 80% of its filled states, over all its element's atoms, and its marks are the means around their 10% and 90% points. Its count includes its share of the bonds, so a formally empty shell has one too.", "Energies are from the Fermi level, and states are counted down to −12 eV, or −17 for Bi 6s and Bi 6p. A shell may have gaps between its marks, so its centre is a mean and needn't be a level. Weight in a distant band can pull a mark far out, and the centre too.", "Densities of states are of both spins, and are converged to about 5%, except beside narrow peaks and in dips. Those at the Fermi level are averaged over about 0.1 eV, so beside a steep edge they take in its tail.", "The rest of the states lies in shells that aren't named, such as most elements' outer s, or in no orbital, as between the atoms. Most metals' empty p shells aren't projected on, so their neighbours' counts and shares take in part of that weight.", "These states are calculated without spin–orbit coupling, which would split Au 5d, Bi 6p and Pt 5d."], "values": {"filled_shells": {"Rh 4d": {"electrons_per_atom": 8.5, "centre_eV": -2.35, "lower_mark_eV": -4.4, "upper_mark_eV": -1.0}, "Pt 5d": {"electrons_per_atom": 9.0, "centre_eV": -3.51, "lower_mark_eV": -5.0, "upper_mark_eV": -2.0}, "Au 5d": {"electrons_per_atom": 9.6, "centre_eV": -4.83, "lower_mark_eV": -5.7, "upper_mark_eV": -3.3}, "Bi 6s": {"electrons_per_atom": 1.9, "centre_eV": -11.04, "lower_mark_eV": -12.6, "upper_mark_eV": -5.2}, "Bi 6p": {"electrons_per_atom": 3.1, "centre_eV": -3.26, "lower_mark_eV": -6.5, "upper_mark_eV": -0.6}}, "states_at_the_fermi_level_per_eV_per_atom": 0.48, "mean_states_per_eV_per_atom_in_ranges_from_the_fermi_level": {"−1.5 to 0 eV": 0.57, "−0.3 to 0 eV": 0.44, "0 to 0.3 eV": 0.45, "0 to 1.5 eV": 0.41}, "shares_at_the_fermi_level_percent": {"Bi 6p": 62, "Rh 4d": 13, "Bi 6s": 6, "Pt 5d": 5, "Au 5d": 5, "the rest": 8}, "states_at_the_fermi_level_per_eV_per_atom_of_its_element": {"Rh 4d": 0.6, "Pt 5d": 0.26, "Au 5d": 0.12, "Bi 6s": 0.051, "Bi 6p": 0.49}}, "structure": {"cell": {"a": 7.374, "b": 6.849, "c": 12.09, "beta": 125.3}, "sites": [["Rh", "2a", 0, 0, 0], ["Pt", "2d", 0.5, 0, 0.5], ["Au", "4e", 0.1623, 0.1691, 0.701], ["Bi", "4e", 0.1004, 0.1724, 0.416], ["Bi", "4e", 0.2637, 0.6439, 0.4175], ["Bi", "4e", 0.4243, 0.5147, 0.7471]], "relaxed_in": "r²SCAN+rVV10", "starting_structure": "a calculated one from the Alexandria database"}, "ground_state": {"method": "r²SCAN+rVV10", "program": "our DFT code", "energy_above_hull_meV_per_atom": 82, "magnetic_order": "none"}, "notes_on_the_results": {"notes": ["Within 1.5 eV of the Fermi level the density of states, per eV and atom and averaged over about 0.1 eV, is highest (0.80) at −1.40 eV. Within 1.5 eV of the Fermi level it is lowest (0.31) at +1.15 eV."]}, "run_times": {"this_property": ["Our DFT code, r²SCAN+rVV10 single point with density of states (20 atoms, 100 k-points, 630-point k-mesh for the density of states): 84 s on 16 vCPUs (AMD EPYC)."]}}